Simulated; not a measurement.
{"title": "On β-ZrF₄(-111), Ga(CH₃)₃ hands one CH₃ to one Zr atom, and leaves with one of the surface's halogen atoms", "sort": "barrier of a ligand exchange", "process": "A model of a step in thermal atomic layer etching. Materials and reagents are varied systematically, so this pair needn't be a known or workable etch.", "equation": "F* + Ga(CH₃)₃ → CH₃* + GaF(CH₃)₂", "notation": "A star marks what is bound to the surface. Each gas is the one written molecule, though some would condense or form dimers, as those of Al and Ga do strongly.", "surface": "β-ZrF₄(-111). The reacting atom is one of the top Zr atoms, chosen for its low coordination. It starts with 6 F as neighbours, of which 1 F is terminal. Only paths that hand the ligand to that atom were searched.", "series": [{"series": "On fluorides and fluorinated surfaces, Ga(CH₃)₃ hands one CH₃ to a metal atom, and leaves with one of the surface's halogen atoms", "what_changes": "the surface", "here": "β-ZrF₄(-111)"}, {"series": "On surfaces of ZrF₄, Ga(CH₃)₃ hands one CH₃ to a metal atom, and leaves with one of the surface's halogen atoms", "what_changes": "the face or the site", "here": "β-ZrF₄(-111)"}, {"series": "On β-ZrF₄(-111), a reagent hands one CH₃ to one Zr atom, and leaves with one of the surface's halogen atoms", "what_changes": "the reagent", "here": "Ga(CH₃)₃"}, {"series": "On β-ZrF₄(-111), M(CH₃)₃ hands one CH₃ to one Zr atom, and leaves with one of the surface's halogen atoms", "what_changes": "the central atom M", "here": "Ga"}, {"series": "On β-ZrF₄(-111), GaL₃ hands one L to one Zr atom, and leaves with one of the surface's halogen atoms", "what_changes": "the ligand L", "here": "CH₃"}], "method": {"slab": "The slab was cut from the crystal, at r²SCAN+rVV10's lattice, as a stoichiometric and nonpolar one whose ending the learned potential PET-MAD chose. Both its sides were relaxed in r²SCAN+rVV10 before its lowest atoms were held. For this record DFT relaxed all but the 40 held atoms of the slab's 135 (Zr₂₇F₁₀₈), in a periodic cell of 12.59 by 15.35 Å at 112° (1.80 nm²) that is 27.5 Å high.", "dft": "Plane-wave PAW DFT, with a cutoff of 570 eV (around which the plane waves fade out), the Γ point alone, Gaussian smearing of 0.02 eV and a dipole correction. Each gas is one molecule in a box, at the same cutoff. Structures were converged on r²SCAN+rVV10's own forces, to 0.03 eV/Å unless a doubt says otherwise, by our optimiser, in which a learned potential only chooses the next point. Each energy is then a single point with a search for lower electronic states, magnetic ones included. The values in HSE06-D3(BJ), rev-vdW-DF2, RPBE and ωB97M-V are such single points on r²SCAN+rVV10's structures, and not those methods' own minima or saddles. RPBE has no dispersion term, so can put a state that dispersion binds, as it does a large adsorbed molecule, far too high.", "search": "Paths were searched with the potential PET-MAD (PET-MAD-S 1.6, learned from r²SCAN without spin), with D3(BJ) added. From 45 choices of reacting atoms it relaxed 272 poses with the bonds half made, tried to climb from 56 of them to saddles, and drove the bonds from 52 other starts, and found 62 paths, repeats included. The choices were of these sorts: Ga goes to a terminal F of the same Zr atom; Ga goes to a terminal F that isn't bonded to that Zr atom; Ga goes to a bridging F of the same Zr atom. 4 of the lowest paths were then tried in DFT. The record gives one that runs downhill from the gas if there is one, and otherwise the lowest, preferring those without side reactions. Each saddle has a negative curvature in DFT, and was followed down on both sides. A lower path, or another reaction altogether, may exist. Any barrier between the gas and the path's start wasn't searched for in DFT. Where a path's products lie above its saddle, it was ranked mostly by their energy in the potential. The potential also searched for deeper bound states, from about 30 starts in which the ligand had already passed.", "zero_point_terms": "They are harmonic, from the vibrations of 20 atoms at and around the reacting bonds, with all the others held.", "warnings": "The optimiser's points go through the program's interface for dynamics, which can warn of a trajectory's energy whenever the search jumps to an unrelated structure. A real change of electronic state at a given structure shows against its single point, and is then listed as a doubt."}, "known_errors": ["This sort missed our check against the temperatures at which chlorosilanes begin to exchange Cl for F on fluoride powders, which tests only an order. Over 14 cases, the path's highest point over the free reagent in r²SCAN+rVV10 put 16 of 22 like pairs (73%) in the measured order, where the mark was 75% and chance gives 50%. No other reagent or sort of surface was tested. Si(CH₃)₄, which doesn't react, lay above SiCl₄ on 5 of the 5 fluorides that have both values, where the mark was 5 of 6. No single step's measured barrier was found.", "A search with twice the effort and another seed led DFT to a highest saddle or a product over 0.1 eV lower in 8 of 28 repeated cases (by up to 1.19 eV), and to another sort of outcome in 3. On bare oxides alone, it found a lower one in 4 of 7. A finer k-mesh changed 14 cases' energies by 0.003 eV on average (0.4% of their mean size), and by at most 0.01.", "Molecules and crystals passed our check of the changes between like cases, against measured or tabulated enthalpies, which include the vibrations that these energies lack. r²SCAN+rVV10's mean errors, with their shares of the enthalpies' mean size, were 0.17 eV (5%) for 19 sublimations of halides, 0.10 eV (9%) for 13 gaseous dimers and adducts, 0.31 eV (33%) for 9 gas reactions that each exchange two to four F for Cl (half of it from InF₃ alone) and 0.33 eV (35%) for 4 reactions that form gaseous acetylacetonates. In the first two groups its values mostly lie above the enthalpies. On r²SCAN+rVV10's structures the four shares were 4, 8, 50 and 52% in HSE06-D3(BJ); 11, 10, 39 and 46% in rev-vdW-DF2; 43, 42, 41 and 53% in RPBE; 4, 5, 35 and 24% in ωB97M-V.", "Energies are electronic ones, extrapolated to no smearing, with no zero-point, thermal or entropy terms and no spin–orbit coupling. They hold for this slab and coverage, and the slab's size wasn't varied for this case."], "reacting_bonds": {"site_and_mechanism": "Ga goes to a terminal F of the same Zr atom", "bonds_to_form": ["C145–Zr17", "Ga136–F112"], "bonds_to_break": ["Ga136–C145"], "bonds_free_to_break_or_stay": ["F112–Zr17"]}, "outcome": "One saddle was found on the path. This path's largest rise is from the path's end to the products apart. Off this path, a larger rise is the leaving molecule's desorption (with any later settling of the surface), after the exchange, from the most strongly bound state that a separate search found.", "values": [{"quantity": "barrier", "definition": "The energy of the saddle less that of the adsorbed complex. The path itself starts 0.09 eV above the latter, and no barrier between those two was calculated.", "eV": {"r²SCAN+rVV10": 0.4, "HSE06-D3(BJ)": 0.57, "rev-vdW-DF2": 0.53, "RPBE": 0.74, "ωB97M-V": 0.44}, "agreement": "The slab's 4 methods with dispersion span 0.17 eV, or 42% of r²SCAN+rVV10's value.", "zero_point_term_to_add_eV": {"r²SCAN+rVV10": 0.02}}, {"quantity": "saddle's energy from the gas", "definition": "The energy of the saddle less that of the reactants apart. It's negative where the saddle lies below the gas's level.", "eV": {"r²SCAN+rVV10": -0.22, "HSE06-D3(BJ)": -0.08, "rev-vdW-DF2": 0.06, "RPBE": 0.97, "ωB97M-V": -0.18}, "agreement": "The slab's 4 methods with dispersion disagree on the sign, and span 0.28 eV, or 127% of r²SCAN+rVV10's value. RPBE, without dispersion, has the opposite sign to r²SCAN+rVV10.", "zero_point_term_to_add_eV": {"r²SCAN+rVV10": 0.06}}, {"quantity": "reverse barrier", "definition": "The energy of the saddle less that of the path's end.", "eV": {"r²SCAN+rVV10": 0.42, "HSE06-D3(BJ)": 0.44, "rev-vdW-DF2": 0.37, "RPBE": 0.41, "ωB97M-V": 0.42}, "agreement": "The slab's 4 methods with dispersion span 0.07 eV, or 17% of r²SCAN+rVV10's value.", "zero_point_term_to_add_eV": {"r²SCAN+rVV10": -0.01}}, {"quantity": "largest rise", "definition": "Each method's own largest rise from one state to a later one, between the reactants and the products, among the path's states that it calculated. In r²SCAN+rVV10 it's from the path's end to the products apart.", "eV": {"r²SCAN+rVV10": 1.74, "HSE06-D3(BJ)": 1.75, "rev-vdW-DF2": 1.57, "RPBE": 1.17, "ωB97M-V": 1.74}, "agreement": "The slab's 4 methods with dispersion span 0.18 eV, or 10% of r²SCAN+rVV10's value.", "zero_point_term_to_add_eV": {"r²SCAN+rVV10": -0.09}}, {"quantity": "adsorption energy", "definition": "The energy of the adsorbed complex less that of the reactants apart. It's negative where the gas binds, before it reacts. Only places near the reacting sites were searched.", "eV": {"r²SCAN+rVV10": -0.62, "HSE06-D3(BJ)": -0.65, "rev-vdW-DF2": -0.47, "RPBE": 0.23, "ωB97M-V": -0.62}, "agreement": "The slab's 4 methods with dispersion agree on the sign, and span 0.18 eV, or 29% of r²SCAN+rVV10's value. RPBE, without dispersion, has the opposite sign to r²SCAN+rVV10.", "zero_point_term_to_add_eV": {"r²SCAN+rVV10": 0.04}}, {"quantity": "reaction energy", "definition": "The energy of the products apart less that of the reactants apart. It's negative where the step releases energy. The surface after was relaxed from this path's end, and may not be in its lowest form.", "eV": {"r²SCAN+rVV10": 1.09, "HSE06-D3(BJ)": 1.1, "rev-vdW-DF2": 1.1, "RPBE": 1.17, "ωB97M-V": 1.12}, "agreement": "The slab's 4 methods with dispersion agree on the sign, and span 0.03 eV, or 3% of r²SCAN+rVV10's value. RPBE, without dispersion, has the same sign as r²SCAN+rVV10.", "zero_point_term_to_add_eV": {"r²SCAN+rVV10": -0.02}}, {"quantity": "reaction energy before anything leaves", "definition": "The energy of the path's end less that of the reactants apart.", "eV": {"r²SCAN+rVV10": -0.64, "HSE06-D3(BJ)": -0.52, "rev-vdW-DF2": -0.31, "RPBE": 0.56, "ωB97M-V": -0.59}, "agreement": "The slab's 4 methods with dispersion agree on the sign, and span 0.33 eV, or 52% of r²SCAN+rVV10's value. RPBE, without dispersion, has the opposite sign to r²SCAN+rVV10.", "zero_point_term_to_add_eV": {"r²SCAN+rVV10": 0.07}}, {"quantity": "desorption energy of what leaves", "definition": "The energy of the products apart less that of the path's end. It includes the surface's relaxation afterwards, and no barrier to it was searched for.", "eV": {"r²SCAN+rVV10": 1.74, "HSE06-D3(BJ)": 1.61, "rev-vdW-DF2": 1.41, "RPBE": 0.61, "ωB97M-V": 1.71}, "agreement": "The slab's 4 methods with dispersion agree on the sign, and span 0.33 eV, or 19% of r²SCAN+rVV10's value. RPBE, without dispersion, has the same sign as r²SCAN+rVV10.", "zero_point_term_to_add_eV": {"r²SCAN+rVV10": -0.09}}, {"quantity": "energy of the deepest bound state that a separate search found", "definition": "From the reactants apart. The potential proposed it, and DFT relaxed it. The way into it wasn't calculated. In it the exchange is done, and the molecule that is to leave is still adsorbed. It has the bonds Zr17–F112 2.06, Zr17–C145 2.19, F112–Ga136 1.97, F120–Ga136 2.05, Ga136–C137 1.93 and Ga136–C141 1.93 Å.", "eV": {"r²SCAN+rVV10": -0.89, "HSE06-D3(BJ)": -0.76, "rev-vdW-DF2": -0.52, "RPBE": 0.68, "ωB97M-V": -0.85}, "agreement": "The slab's 4 methods with dispersion agree on the sign, and span 0.37 eV, or 42% of r²SCAN+rVV10's value. RPBE, without dispersion, has the opposite sign to r²SCAN+rVV10."}, {"quantity": "rise from that state", "definition": "The energy of the leaving gas and the surface after the step, less that state's. It is the leaving molecule's desorption (with any later settling of the surface), after the exchange, from the most strongly bound state that a separate search found. It matters only if the molecule reaches that state. The other values count from the path's own states.", "eV": {"r²SCAN+rVV10": 1.99, "HSE06-D3(BJ)": 1.85, "rev-vdW-DF2": 1.62, "RPBE": 0.5, "ωB97M-V": 1.97}, "agreement": "The slab's 4 methods with dispersion span 0.37 eV, or 19% of r²SCAN+rVV10's value."}], "rate_constants": {"about": "log₁₀ of rates in s⁻¹ over one saddle at one site, by harmonic transition-state theory. Each takes its method's energies, and r²SCAN+rVV10's quantum vibrations of the atoms that the zero-point terms cover, with those under 50 cm⁻¹ raised to that. The spread is that of the methods with dispersion. It isn't the whole error, since tunnelling, other paths, anharmonic motion and the other atoms' entropy are left out. None is given where a barrier is too low for the theory, or from a molecule that the method binds by under 3kT. They haven't been checked against measurements, and aren't rates of growth or etching.", "tables": [{"of": "From the gas over the saddle. It's for a free site and an ideal gas at 1 Torr, and holds while adsorbed molecules mostly desorb again. None is given where they would mostly fill the site. The products lie above this saddle, so the whole step can be far slower.", "rates": [{"celsius": 150, "log10_per_second": {"r²SCAN+rVV10": 0.8, "HSE06-D3(BJ)": -0.9, "rev-vdW-DF2": -2.5, "RPBE": -13.4, "ωB97M-V": 0.3}, "spread_in_decades": 3.3}, {"celsius": 250, "log10_per_second": {"r²SCAN+rVV10": 0.5, "HSE06-D3(BJ)": -0.9, "rev-vdW-DF2": -2.2, "RPBE": -11.0, "ωB97M-V": 0.1}, "spread_in_decades": 2.7}, {"celsius": 350, "log10_per_second": {"r²SCAN+rVV10": 0.3, "HSE06-D3(BJ)": -0.9, "rev-vdW-DF2": -2.0, "RPBE": -9.4, "ωB97M-V": -0.1}, "spread_in_decades": 2.3}]}, {"of": "From the adsorbed complex over the saddle. The molecule can desorb instead, so this doesn't rank gases by how readily they react. The products lie above this saddle, so the whole step can be far slower.", "rates": [{"celsius": 150, "log10_per_second": {"r²SCAN+rVV10": 6.1, "HSE06-D3(BJ)": 4.1, "rev-vdW-DF2": 4.6, "RPBE": null, "ωB97M-V": 5.6}, "spread_in_decades": 2.0}, {"celsius": 250, "log10_per_second": {"r²SCAN+rVV10": 7.0, "HSE06-D3(BJ)": 5.4, "rev-vdW-DF2": 5.8, "RPBE": null, "ωB97M-V": 6.6}, "spread_in_decades": 1.6}, {"celsius": 350, "log10_per_second": {"r²SCAN+rVV10": 7.6, "HSE06-D3(BJ)": 6.3, "rev-vdW-DF2": 6.6, "RPBE": null, "ωB97M-V": 7.3}, "spread_in_decades": 1.3}]}, {"of": "Backwards from the path's end over the saddle. The molecule can desorb instead, so this doesn't rank gases by how readily they react.", "rates": [{"celsius": 150, "log10_per_second": {"r²SCAN+rVV10": 7.5, "HSE06-D3(BJ)": 7.4, "rev-vdW-DF2": 8.1, "RPBE": 7.6, "ωB97M-V": 7.6}, "spread_in_decades": 0.7}, {"celsius": 250, "log10_per_second": {"r²SCAN+rVV10": 8.5, "HSE06-D3(BJ)": 8.3, "rev-vdW-DF2": 9.0, "RPBE": 8.6, "ωB97M-V": 8.5}, "spread_in_decades": 0.7}, {"celsius": 350, "log10_per_second": {"r²SCAN+rVV10": 9.1, "HSE06-D3(BJ)": 9.0, "rev-vdW-DF2": 9.5, "RPBE": 9.2, "ωB97M-V": 9.2}, "spread_in_decades": 0.5}]}]}, "notes": ["The potential also found a route to the products apart with no saddle, whose top it puts at +1.0 eV, so the gas may be able to leave without crossing this one.", "The bond Ga136–F112 is already made at the path's start, so the reagent is chemically bound there, and any barrier to that bond's forming is unknown."], "states": {"about": "All of these are r²SCAN+rVV10's, unless a key names another method. An atom's number is its place in the cell, and a bonded neighbour is any atom within about 1.3 times the sum of the covalent radii, which at a saddle can be a mere contact. Energies count from the surface before the step, with any arriving gas far away. An imaginary wavenumber is from DFT's curvature along a direction that the optimiser's model gave, so its size is a lower limit. Stiff vibrations are the harmonic ones above 1300 cm⁻¹, of the atoms around the reacting bonds alone. A slab's gap and edges are those of the whole thin slab at its k-points, surface states and underside included, so they aren't the material's own. Where a molecule has no bound empty level, its LUMO is a state of its box. The dipole is the whole cell's, and is positive where its positive end is on top.", "in_order": [{"state": "the surface before the step", "is": "a minimum", "lengths_Å": {"F112–Zr17": 1.88}, "bonded_neighbours_Å": {"Zr17": "F112 1.88, F49 1.99, F70 2.06, F61 2.09, F73 2.10, F77 2.11", "F112": "Zr17 1.88"}, "bader_charges_e": {"Zr17": 2.89, "F112": -0.66}, "gap_eV": {"r²SCAN+rVV10": 5.53, "HSE06-D3(BJ)": 7.03}, "band_edges_from_the_vacuum_eV": {"r²SCAN+rVV10": {"highest_filled": -10.1, "lowest_empty": -4.57}, "HSE06-D3(BJ)": {"highest_filled": -11.23, "lowest_empty": -4.21}}, "dipole_e_Å": 0.5}, {"state": "the arriving gas", "is": "a molecule of GaC₃H₉", "lengths_Å": {"Ga136–C145": 1.96}, "bonded_neighbours_Å": {"Ga136": "C137 1.96, C145 1.96, C141 1.96", "C145": "H147 1.09, H146 1.09, H148 1.09, Ga136 1.96"}, "bader_charges_e": {"Ga136": 1.31, "C145": -0.41}, "homo_lumo_gap_eV": {"r²SCAN+rVV10": 5.43, "HSE06-D3(BJ)": 6.16}}, {"state": "the adsorbed complex", "is": "a minimum off the path, the lowest that was found with the gas whole, which may lie at another site", "energy_eV": -0.62, "lengths_Å": {"Ga136–C145": 1.98, "Ga136–F113": 2.39, "Ga136–Zr21": 4.17}, "bonded_neighbours_Å": {"Zr21": "8 F at 1.92 to 2.41", "F113": "Zr21 1.92", "Ga136": "C141 1.96, C137 1.97, C145 1.98", "C145": "H147 1.09, H146 1.09, H148 1.09, Ga136 1.98"}, "bader_charges_e": {"Zr21": 2.92, "F113": -0.69, "Ga136": 1.36, "C145": -0.41, "sum over the atoms from the gas": 0.03}, "gap_eV": {"r²SCAN+rVV10": 1.72, "HSE06-D3(BJ)": 2.65}, "dipole_e_Å": 0.4}, {"state": "the path's start", "is": "a minimum", "energy_eV": -0.53, "lengths_Å": {"C145–Zr17": 2.56, "Ga136–F112": 2.07, "Ga136–C145": 2.09, "F112–Zr17": 1.99}}, {"state": "the saddle", "is": "a saddle", "energy_eV": -0.22, "lengths_Å": {"C145–Zr17": 2.27, "Ga136–F112": 1.91, "Ga136–C145": 2.83, "F112–Zr17": 2.09}, "angles_deg": {"Ga136–C145–Zr17": 83, "F112–Zr17–C145": 76, "C145–Ga136–F112": 66, "Zr17–F112–Ga136": 116}, "imaginary_wavenumber_per_cm": 47, "bonded_neighbours_Å": {"Zr17": "F49 2.07, F112 2.09, F70 2.12, F61 2.13, F77 2.14, F73 2.17, C145 2.27", "F112": "Ga136 1.91, Zr17 2.09", "Ga136": "F112 1.91, C137 1.92, C141 1.92", "C145": "H148 1.09, H147 1.10, H146 1.11, Zr17 2.27"}, "bader_charges_e": {"Zr17": 2.77, "F112": -0.74, "Ga136": 1.46, "C145": -0.47}, "gap_eV": {"r²SCAN+rVV10": 3.27, "HSE06-D3(BJ)": 4.32}, "dipole_e_Å": 1.54}, {"state": "the path's end", "is": "a minimum", "energy_eV": -0.64, "lengths_Å": {"C145–Zr17": 2.2, "Ga136–F112": 1.96, "Ga136–C145": 3.96, "F112–Zr17": 2.08}, "bonded_neighbours_Å": {"Zr17": "F112 2.08, F49 2.11, F70 2.12, F61 2.15, F77 2.15, F73 2.26, C145 2.20", "F112": "Ga136 1.96, Zr17 2.08", "Ga136": "C137 1.93, C141 1.93, F112 1.96, F110 2.04", "C145": "H148 1.09, H147 1.10, H146 1.10, Zr17 2.20"}, "bader_charges_e": {"Zr17": 2.72, "F112": -0.76, "Ga136": 1.53, "C145": -0.43}, "gap_eV": {"r²SCAN+rVV10": 2.75, "HSE06-D3(BJ)": 3.8}, "dipole_e_Å": 1.3, "other_bonds_since_the_reactants": "F110–Ga136 formed"}, {"state": "the surface after the step", "is": "a minimum", "lengths_Å": {"C145–Zr17": 2.18}, "stiff_vibrations_per_cm": [1393, 1410, 2969, 3067, 3105], "bonded_neighbours_Å": {"Zr17": "F49 1.98, F70 2.07, F73 2.10, F61 2.14, F77 2.17, C145 2.18", "C145": "H146 1.09, H147 1.09, H148 1.10, Zr17 2.18"}, "bader_charges_e": {"Zr17": 2.73, "C145": -0.53}, "gap_eV": {"r²SCAN+rVV10": 3.21, "HSE06-D3(BJ)": 4.28}, "band_edges_from_the_vacuum_eV": {"r²SCAN+rVV10": {"highest_filled": -7.52, "lowest_empty": -4.31}, "HSE06-D3(BJ)": {"highest_filled": -8.21, "lowest_empty": -3.93}}, "dipole_e_Å": 0.75}, {"state": "the leaving gas", "is": "a molecule of GaC₂H₆F", "lengths_Å": {"Ga136–F112": 1.77}, "bonded_neighbours_Å": {"F112": "Ga136 1.77", "Ga136": "F112 1.77, C141 1.94, C137 1.94"}, "bader_charges_e": {"F112": -0.76, "Ga136": 1.49}, "homo_lumo_gap_eV": {"r²SCAN+rVV10": 5.87, "HSE06-D3(BJ)": 6.65}}]}, "structures": {"about": "Positions in Å of the reacting groups and the atoms that hold them, with the vacuum along +z. The minima and saddles are r²SCAN+rVV10's. The slab is periodic in its plane, so two bonded atoms may be printed a cell apart.", "the path's start": "Zr17 1.11 2.68 14.86; F49 -0.64 1.67 14.70; F61 -0.16 4.33 14.36; F70 2.56 1.21 14.44; F73 2.73 3.96 14.35; F77 0.87 2.67 12.77; F110 3.57 5.88 15.84; F112 1.15 3.89 16.44; Ga136 2.10 2.59 17.74; C137 1.24 2.97 19.44; H138 0.15 3.00 19.31; H139 1.48 2.20 20.17; H140 1.57 3.93 19.84; C141 3.97 2.78 17.20; H142 4.58 2.09 17.77; H143 4.15 2.59 16.14; H144 4.30 3.80 17.43; C145 1.03 1.05 16.84; H146 1.58 0.38 17.51; H147 0.00 1.10 17.21; H148 1.01 0.43 15.94", "the saddle": "Zr17 1.11 2.71 14.85; F49 -0.65 1.64 14.66; F61 -0.19 4.34 14.40; F70 2.55 1.20 14.45; F73 2.80 3.94 14.29; F77 0.85 2.65 12.73; F110 3.59 5.81 15.86; F112 1.37 4.15 16.34; Ga136 2.63 3.69 17.71; C137 1.70 4.27 19.29; H138 0.63 4.07 19.19; H139 2.08 3.77 20.19; H140 1.83 5.35 19.41; C141 4.33 3.08 17.06; H142 4.65 2.21 17.64; H143 4.30 2.79 16.01; H144 5.06 3.87 17.19; C145 1.10 1.50 16.78; H146 1.97 1.48 17.47; H147 0.21 1.78 17.36; H148 1.00 0.46 16.46", "the path's end": "Zr17 1.08 2.68 14.90; F49 -0.73 1.63 14.62; F61 -0.21 4.34 14.45; F70 2.55 1.21 14.46; F73 2.86 3.98 14.36; F77 0.82 2.64 12.76; F110 3.48 5.92 15.88; F112 1.40 4.04 16.43; Ga136 2.90 4.77 17.46; C137 2.06 6.07 18.61; H138 0.98 6.03 18.47; H139 2.29 5.89 19.65; H140 2.41 7.07 18.34; C141 4.28 3.42 17.37; H142 4.14 2.65 18.13; H143 4.29 2.94 16.39; H144 5.26 3.88 17.53; C145 0.98 1.39 16.68; H146 1.91 1.48 17.26; H147 0.15 1.74 17.31; H148 0.82 0.35 16.41", "the deeper bound state": "Zr17 1.08 2.61 14.87; F49 -0.76 1.62 14.61; F61 -0.20 4.31 14.35; F70 2.66 1.18 14.51; F73 2.75 3.92 14.36; F77 0.84 2.75 12.70; F112 0.96 1.18 16.34; F120 0.96 -0.99 14.46; Ga136 0.90 -0.79 16.50; C137 2.65 -1.03 17.27; H138 3.37 -0.35 16.81; H139 2.58 -0.77 18.33; H140 3.01 -2.05 17.17; C141 -0.95 -1.28 16.79; H142 -1.57 -0.38 16.86; H143 -1.31 -1.90 15.97; H144 -1.05 -1.84 17.72; C145 1.11 3.87 16.66; H146 0.17 3.68 17.20; H147 1.94 3.53 17.30; H148 1.22 4.93 16.47"}, "run_times": ["search for a molecule's low forms with the learned potential OrbMol-v2, 2 runs (10 to 13 atoms): 24 to 27 s each on 8 vCPUs (AMD EPYC).", "search for the step's paths with the learned potential PET-MAD and D3(BJ) (148 atoms): 14,370 s on 16 vCPUs (AMD EPYC).", "r²SCAN+rVV10 relaxation, with the learned potential PET-MAD choosing the steps, 13 runs (135 to 148 atoms): 48 to 345 s each on 16 vCPUs (AMD EPYC, AMD EPYC 9755, Intel Xeon).", "r²SCAN+rVV10 single point, with a search for lower electronic states, 16 runs (135 to 148 atoms): 111 to 542 s each on 16 vCPUs (AMD EPYC, AMD EPYC 9755, Intel Xeon, Intel Xeon 6975P-C).", "r²SCAN+rVV10 relaxation of a molecule in the DFT code, with the learned potential PET-MAD choosing the steps, 3 runs (10 to 13 atoms): 26 to 38 s each on 8 vCPUs (AMD EPYC).", "r²SCAN+rVV10 single point of a molecule in the DFT code, with a search for lower electronic states, 5 runs (10 to 13 atoms): 28 to 49 s each on 8 vCPUs (AMD EPYC).", "r²SCAN+rVV10 search for saddles and their ends in the DFT code, with the learned potential PET-MAD choosing the steps (148 atoms): 5,536 s on 16 vCPUs (Intel Xeon).", "rev-vdW-DF2 single point of a molecule in the DFT code, with a search for lower electronic states, 4 runs (10 to 13 atoms): 23 to 47 s each on 8 vCPUs (AMD EPYC, Intel Xeon).", "RPBE single point of a molecule in the DFT code, with a search for lower electronic states, 4 runs (10 to 13 atoms): 12 to 22 s each on 8 vCPUs (AMD EPYC).", "HSE06-D3(BJ) single point of a molecule in the DFT code, with a search for lower electronic states, 3 runs (10 to 13 atoms): 38 to 42 s each on 8 vCPUs (AMD EPYC, Intel Xeon).", "ωB97M-V single point of a molecule in the DFT code, with a search for lower electronic states, 2 runs (10 to 13 atoms): 85 to 86 s each on 8 vCPUs (AMD EPYC).", "rev-vdW-DF2 single point, with a search for lower electronic states, 4 runs (135 to 148 atoms): 48 to 162 s each on 16 vCPUs (AMD EPYC, Intel Xeon, Intel Xeon 6975P-C).", "RPBE single point, with a search for lower electronic states, 4 runs (135 to 148 atoms): 36 to 88 s each on 16 vCPUs (AMD EPYC).", "HSE06-D3(BJ) single point, with a search for lower electronic states, 2 runs (135 to 138 atoms): 593 to 883 s each on 16 vCPUs (AMD EPYC, Intel Xeon).", "ωB97M-V single point, with a search for lower electronic states (135 atoms): 2,100 s on 16 vCPUs (AMD EPYC).", "rev-vdW-DF2 single points on 4 structures in the DFT code, with a search for lower electronic states (148 atoms): 503 s on 16 vCPUs (Intel Xeon).", "RPBE single points on 4 structures in the DFT code, with a search for lower electronic states (148 atoms): 512 s on 16 vCPUs (Intel Xeon).", "HSE06-D3(BJ) single points on 4 structures in the DFT code, with a search for lower electronic states (148 atoms): 114 s on one H100.", "ωB97M-V single points on 4 structures in the DFT code, with a search for lower electronic states (148 atoms): 262 s on one H100.", "r²SCAN+rVV10 force constants by finite differences in the DFT code, 5 runs (135 to 148 atoms): 1,124 to 3,140 s each on 16 vCPUs (Intel Xeon, Intel Xeon 6975P-C).", "r²SCAN+rVV10 force constants by finite differences in the DFT code, 2 runs (10 to 13 atoms): 262 to 337 s each on 8 vCPUs (AMD EPYC).", "search for bound states with the learned potential PET-MAD and D3(BJ) (148 atoms): 369 s on 16 vCPUs (Intel Xeon).", "HSE06-D3(BJ) single point, with a search for lower electronic states (148 atoms): 28 s on one H100.", "ωB97M-V single point, with a search for lower electronic states, 2 runs (135 to 148 atoms): 58 to 79 s each on one H100.", "HSE06-D3(BJ) single point, with a search for lower electronic states (135 atoms): 21 s on one H200.", "search for low forms with the learned potential PET-MAD and D3(BJ) (138 atoms): 1,819 s on 16 vCPUs (AMD EPYC).", "a run of the DFT code that needed more memory (138 atoms): 960 s on 16 vCPUs (AMD EPYC).", "ωB97M-V single point, with a search for lower electronic states (138 atoms): 2,432 s on 32 vCPUs (AMD EPYC 9755).", "r²SCAN+rVV10 relaxation of a molecule in the DFT code, with the learned potential OrbMol-v2 choosing the steps, 2 runs (10 to 13 atoms): 18 to 20 s each on 16 vCPUs (AMD EPYC).", "HSE06-D3(BJ) single point of a molecule in the DFT code, with a search for lower electronic states (13 atoms): 14 s on one H200.", "ωB97M-V single point of a molecule in the DFT code, with a search for lower electronic states, 2 runs (10 to 13 atoms): 19 to 20 s each on one H200.", "a run of the DFT code that needed more memory (10 atoms): 65 s on 8 vCPUs (AMD EPYC)."]}